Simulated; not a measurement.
{"formula": "Er3Au3Sb4", "space_group": "I-43d", "property": "phonon spectrum", "method": {"name": "harmonic phonons by finite displacements in r²SCAN", "program": "Our DFT code for the forces and phonopy 4.13 for the interpolation, with our own scripts for the force constants and sums", "known_error": "In our tests of r²SCAN on insulators without moments, the highest optical frequency at Γ, without any longitudinal shift, was typically 1.3% from the measured one (91 crystals) and the entropy at 298 K 1.2% (62), with nine in ten within about 6 and 4%, but one soft polar mode was 30% too low."}, "notes": ["The force constants are from frozen waves at 3 distinct wavevectors, on a superlattice that is at least 17 Å across.", "The LO–TO splitting is from Born charges and ε∞ found by perturbation theory in our DFT code with r²SCAN.", "The sums over the modes are given whether or not the crystal survives to each temperature, and leave out anharmonicity and thermal expansion.", "The sums also lack the part of the 4f electrons that are held in the core.", "An instability between the calculated wavevectors could be missed, as could a weak one to a uniform strain.", "The Debye temperature is that of a Debye spectrum with the same mean frequency, and can lie far from the usual one, which rests on the sound waves.", "The dispersion's lines are in the reciprocal axes of the conventional cell, and run from Γ up to the wave that doubles the primitive cell. A point with * is interpolated, which is least sure for the lowest branches, and can make a real mode imaginary. At ζ = 0 the longitudinal modes have their shift for that direction.", "Our tests of these vibrations against measurement had no crystal with a partly filled 4f shell in the core.", "The values leave out spin–orbit coupling.", "The remaining notes are on the crystal's structure and ground state.", "Er is calculated as trivalent, with its 4f electrons held in the core, so their moment and levels are left out. Its PAW file is pslibrary's, regenerated with an added f projector that was set by agreement with VASP.", "With spin–orbit coupling a gap in r²SCAN is usually too narrow, so it needn't be nearer the real one than the gap without.", "The ground state's values with spin–orbit coupling are our DFT code's without it, plus the changes that VASP finds in r²SCAN, since our DFT code can't add it with our PAW files that hold 4f electrons in the core."], "caution": "The crystal's structure or ground state is in some doubt; see the notes after the results.", "values": {"has_imaginary_modes": false, "highest_frequency_cm-1": 178, "optical_frequencies_at_gamma_cm-1": [49, 49, 49, 50, 50, 50, 58, 58, 58, 61, 67, 67, 67, 68, 68, 73, 73, 88, 88, 88, 89, 89, 89, 96, 98, 98, 98, 100, 100, 100, 106, 106, 106, 109, 118, 118, 118, 119, 119, 119, 138, 145, 145, 145, 145, 145, 145, 150, 150, 154, 154, 154, 169, 169, 169, 178, 178], "frequencies_at_zone_boundary_cm-1": {"N": [38, 38, 40, 40, 48, 48, 50, 50, 58, 58, 61, 61, 66, 66, 67, 67, 68, 68, 76, 76, 84, 84, 87, 87, 92, 92, 94, 94, 98, 98, 99, 99, 100, 100, 104, 104, 109, 109, 120, 120, 123, 123, 126, 126, 141, 141, 145, 145, 147, 147, 151, 151, 152, 152, 164, 164, 172, 172, 176, 176], "H": [43, 43, 43, 43, 50, 50, 50, 50, 50, 50, 58, 58, 76, 76, 76, 76, 76, 76, 82, 82, 82, 82, 82, 82, 83, 83, 95, 95, 95, 95, 100, 100, 100, 100, 100, 100, 116, 116, 116, 116, 116, 116, 126, 126, 143, 143, 143, 143, 147, 147, 147, 147, 147, 147, 172, 172, 172, 172, 172, 172]}, "dispersion_cm-1": {"(ζ, 0, 0)": {"ζ = 0": [0, 0, 0, 49, 49, 50, 50, 50, 51, 58, 58, 59, 61, 67, 67, 67, 68, 68, 73, 73, 88, 88, 88, 89, 89, 89, 96, 98, 98, 100, 100, 100, 100, 106, 106, 109, 111, 118, 118, 118, 119, 119, 123, 138, 145, 145, 145, 145, 145, 145, 150, 150, 154, 154, 154, 169, 169, 169, 178, 178], "ζ = 1/2*": [29, 29, 45, 45, 49, 51, 51, 51, 53, 58, 61, 61, 63, 67, 67, 67, 70, 71, 73, 76, 84, 84, 88, 89, 89, 90, 94, 94, 97, 97, 99, 100, 100, 104, 104, 104, 110, 117, 117, 118, 119, 124, 124, 129, 142, 144, 144, 145, 145, 146, 148, 150, 150, 155, 159, 171, 171, 172, 175, 177], "ζ = 1": [43, 43, 43, 43, 50, 50, 50, 50, 50, 50, 58, 58, 76, 76, 76, 76, 76, 76, 82, 82, 82, 82, 82, 82, 83, 83, 95, 95, 95, 95, 100, 100, 100, 100, 100, 100, 116, 116, 116, 116, 116, 116, 126, 126, 143, 143, 143, 143, 147, 147, 147, 147, 147, 147, 172, 172, 172, 172, 172, 172]}, "(ζ, ζ, 0)": {"ζ = 0": [0, 0, 0, 49, 49, 50, 50, 50, 51, 58, 58, 59, 61, 67, 67, 67, 68, 68, 73, 73, 88, 88, 88, 89, 89, 89, 96, 98, 98, 100, 100, 100, 100, 106, 106, 109, 111, 118, 118, 118, 119, 119, 123, 138, 145, 145, 145, 145, 145, 145, 150, 150, 154, 154, 154, 169, 169, 169, 178, 178], "ζ = 1/4*": [22, 23, 40, 47, 47, 49, 50, 51, 52, 59, 60, 61, 61, 65, 65, 67, 68, 68, 72, 73, 86, 87, 87, 89, 89, 90, 96, 97, 97, 99, 99, 99, 100, 105, 105, 106, 110, 115, 119, 120, 120, 121, 123, 132, 144, 144, 145, 145, 146, 146, 149, 152, 153, 153, 154, 169, 170, 171, 177, 177], "ζ = 1/2": [38, 38, 40, 40, 48, 48, 50, 50, 58, 58, 61, 61, 66, 66, 67, 67, 68, 68, 76, 76, 84, 84, 87, 87, 92, 92, 94, 94, 98, 98, 99, 99, 100, 100, 104, 104, 109, 109, 120, 120, 123, 123, 126, 126, 141, 141, 145, 145, 147, 147, 151, 151, 152, 152, 164, 164, 172, 172, 176, 176]}, "(ζ, ζ, ζ)": {"ζ = 0": [0, 0, 0, 49, 49, 50, 50, 50, 51, 58, 58, 59, 61, 67, 67, 67, 68, 68, 73, 73, 88, 88, 88, 89, 89, 89, 96, 98, 98, 100, 100, 100, 100, 106, 106, 109, 111, 118, 118, 118, 119, 119, 123, 138, 145, 145, 145, 145, 145, 145, 150, 150, 154, 154, 154, 169, 169, 169, 178, 178], "ζ = 1/2*": [35, 35, 44, 44, 44, 44, 50, 50, 58, 58, 58, 58, 66, 66, 70, 70, 70, 70, 77, 77, 87, 87, 87, 87, 93, 93, 93, 93, 95, 95, 96, 96, 103, 103, 103, 103, 112, 112, 112, 112, 128, 128, 128, 128, 138, 138, 147, 147, 147, 147, 148, 148, 154, 154, 168, 168, 168, 168, 178, 178], "ζ = 1": [43, 43, 43, 43, 50, 50, 50, 50, 50, 50, 58, 58, 76, 76, 76, 76, 76, 76, 82, 82, 82, 82, 82, 82, 83, 83, 95, 95, 95, 95, 100, 100, 100, 100, 100, 100, 116, 116, 116, 116, 116, 116, 126, 126, 143, 143, 143, 143, 147, 147, 147, 147, 147, 147, 172, 172, 172, 172, 172, 172]}}, "density_of_states": {"bin_width_cm-1": 10, "percent_of_modes": [0, 0, 1, 2, 7, 8, 10, 5, 8, 12, 8, 5, 6, 1, 12, 5, 3, 6]}, "mean_frequency_cm-1": 102, "mean_frequency_by_element_cm-1": {"Er": 86, "Au": 90, "Sb": 123}, "debye_temperature_of_the_mean_frequency_K": 195, "widest_gap_cm-1": 0, "zero_point_energy_meV_per_atom": 18.9, "vibrational_free_energy_meV_per_atom": {"50 K": 18, "100 K": 10, "200 K": -19, "298 K": -61, "600 K": -232, "1000 K": -520}, "vibrational_entropy_J_per_K_mol_atoms": {"50 K": 8.0, "100 K": 20.0, "200 K": 35.6, "298 K": 45.2, "600 K": 62.4, "1000 K": 75.1}, "isochoric_heat_capacity_J_per_K_mol_atoms": {"50 K": 13.3, "100 K": 20.6, "200 K": 23.7, "298 K": 24.4, "600 K": 24.8, "1000 K": 24.9}, "isochoric_specific_heat_at_298_K_J_per_g_K": 0.154, "mean_on_site_force_constant_N_per_m": {"Er": 79, "Au": 116, "Sb": 118}, "rms_displacement_along_one_axis_at_298_K_Å": {"Er": 0.095, "Au": 0.095, "Sb": 0.084}, "rms_displacement_along_one_axis_at_0_K_Å": {"Er": 0.037, "Au": 0.035, "Sb": 0.036}}, "structure": {"cell": {"a": 9.832}, "sites": [["Er", "12a", 0.375, 0, 0.25], ["Au", "12b", 0.875, 0, 0.25], ["Sb", "16c", 0.0881, 0.0881, 0.0881]], "relaxed_in": "r²SCAN", "starting_structure": "a calculated one from the Materials Project"}, "ground_state": {"method": "r²SCAN", "program": "our DFT code", "energy_above_hull_meV_per_atom": 0, "magnetic_order_without_4f_moments": "none"}, "notes_on_the_results": {"notes": ["The optical frequencies at Γ are without the shift of the longitudinal modes, which takes none above the highest.", "The zone's boundary is listed only where a wave doubles the cell. The softest mode there has 46% of its kinetic energy on Au, 34% on Er and 19% on Sb, and moves the atoms mostly across the wavevector. Au moves furthest.", "The spectrum has no gap wider than 6 cm⁻¹.", "The remaining notes are on the crystal's structure and ground state.", "The ground state's band edges weren't searched for again with spin–orbit coupling, so its gap with that may be too wide.", "Without spin–orbit coupling, a narrow gap in r²SCAN of a compound of Sb, Te, Hg or Tl can be too wide as well as too narrow."]}, "run_times": {"this_property": ["Our DFT code, r²SCAN single point (20 atoms, 6×6×6 k-mesh): 80 s on 4 vCPUs (AMD EPYC).", "Our DFT code, r²SCAN single point, 24 runs: from 2.0 min (20 atoms, 6×6×6 k-mesh) to 8.4 min (40 atoms, 108 k-points) on 16 vCPUs, summing to 1.7 h.", "Our DFT code, r²SCAN DFPT permittivity and Born charges with their ground state (20 atoms, 4×4×4 k-mesh, 8×8×8 k-mesh for the field's response in a reduced basis): 5.6 min on 16 vCPUs (AMD EPYC).", "phonopy, phonon spectrum and thermal properties from given force constants (20 atoms): 3 s on 4 vCPUs (AMD EPYC).", "phonopy, phonon density of states from given force constants (20 atoms): 2 s on 4 vCPUs (AMD EPYC).", "phonopy, phonon dispersion from given force constants (20 atoms): 2 s on 4 vCPUs (AMD EPYC).", "Together these used 29 vCPU-hours."]}}